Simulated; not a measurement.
{"defect": "Hf in place of Ga", "place": "0.7 Å into the amorphous InGa₃Zn₂O₈ from interface 2, amorphous InGa₃Zn₂O₈ over amorphous HfO₂", "stack": "amorphous HfO₂ on amorphous InGa₃Zn₂O₈", "series": ["an impurity on one Ga site of amorphous InGa₃Zn₂O₈ (at atom Ga31) in a stack of amorphous HfO₂ on amorphous InGa₃Zn₂O₈, by its element"], "model": "The clean cell has 260 atoms and is 11.0 × 11.0 Å in the plane. It repeats 14 Å of amorphous InGa₃Zn₂O₈ and 12 Å of amorphous HfO₂, with no vacuum. The periodic stack has 14 Å of amorphous InGa₃Zn₂O₈ and 12 Å of amorphous HfO₂, with two abrupt interfaces and no hydrogen. Both glasses were melted and quenched together, with walls to keep their cations from mixing, on the learned potential NEP89, and then annealed on the learned potential PET-MAD, while a restraint kept the layers from polarising along the normal. This one was chosen from 8 that r²SCAN relaxed, by their energies, gaps, built-in fields and odd coordinations. It was quenched as InGaZnO₄, and Ga then replaced half of the In, evenly in depth and on the sites with fewer neighbours. r²SCAN aged it by keeping whichever of 601 local disturbances lowered it, and relaxed its atoms and its period at a fixed area. The glass rearranged on that replacement, with atoms moving by up to 2.3 Å, so a site may have other neighbours than in the InGaZnO₄ stack. It is one model of many possible local structures.", "method": "Plane-wave PAW DFT in our DFT code, with waves that fade out about a cutoff of 510 eV and end at 561, the one k-point (¼, ¼, ¼) and 0.01 eV of Gaussian smearing. The meta-GGA r²SCAN and the screened hybrid HSE06 each relaxed all the atoms, at a fixed lattice. The learned potential PET-MAD, which knows no charge, relaxed 88 starts near this site and proposed 26 forms. Rough neutral single points, and then the relaxed states' orbitals, suggested which charges could be stable with the Fermi level between about -0.2 and 4.5 eV on HSE06's scale below. No charge past ±4 was tried, nor past ±2 in a cell that differs from the clean one only by an O atom or an added H. r²SCAN relaxed the likeliest forms, and some that were built by rule, with the charge +1 or 0. In each charge that it held, it also relaxed any new form among the lowest two that another learned potential found from those forms and 32 or more distortions. That search had two rounds, whose starts and forms are counted together, repeats included. The second had more and other distortions, and handed up to twice as many forms to r²SCAN. HSE06 relaxed the lowest of them and further starts, with the charge +1 or 0. Each charge's lowest state was then solved again, in every functional, with a free spin and a search for lower electronic states. A charge counts only if it stays at the defect. Its periodic images are removed by this study's own solution of Komsa and Pasquarello's model, with a Gaussian charge and a fitted dipole between layers of calculated permittivity, lined up at the far atoms. As a check, HSE06 relaxed each state again in a cell of twice the area, without that search. A layer's band edges are calculated apart, in the same functional on a k-mesh, and lined up by the potential at its inner atoms. They are the bulk material's, and lack a thin layer's confinement, though a monolayer's are those of the lone sheet. A crystal's have r²SCAN's shift from spin–orbit coupling, which nothing else has, and a glass's lie in the tails of its bands. No energy has vibrations or temperature.", "known_errors": "Against 10 measured levels of dangling bonds at Si and SiC under SiO₂, HSE06 was 0.58 eV off on average (28% of the gap). That failed our check, as it did no better between like cases than predicting no change. On Si its +1/0 levels were on average 0.31 eV too low (28%), and its 0/−1 levels 0.13 eV too high (12%). On SiC those of a C adatom over a second-layer C, which may not be the measured centre, were 2.01 eV too high (62%). Against 46 measured levels of main-group defects in bulk crystals, placed in the middle of such stacks' channels, HSE06 gave a value for 43, and was 0.13 eV off on average (7% of the gap). That missed our marks, but beat predicting no change between like cases. Against 24 measured levels of transition metals placed likewise, HSE06 was 0.18 eV off on average (13% of the gap). That passed our check. Against 9 measured levels in insulators, which are less surely assigned, HSE06 gave a value for 7, and was 0.54 eV off on average (8% of the insulator's calculated gap), mostly too low. That missed our marks, but beat predicting no change between like cases. Against 36 measured valence offsets at insulators, HSE06 was 0.73 eV off on average (36% of their size), mostly too low. That missed our marks, but beat predicting no change between like cases. HSE06's isotropic hyperfine couplings were a median of 22% from 9 measured ones. That missed our marks, but beat predicting no change between like cases. A 4×4 k-mesh moved r²SCAN's formation energies of seven defects by up to 0.03 eV (about 1%) in a stack on Si that is 12 Å wide, and a Si vacancy's by 0.18 eV (about 5%) in one of 11 Å. The search for forms had one round unless the method says two, and it can miss a lower one, above all in a glass. After one round, a harder search put some charge over 0.1 eV lower in r²SCAN in 18 of 70 random defects, by 0.55 eV on average (19% of those formation energies) and up to 1.3. After two, a third round did so in 8 of 50 others, by 0.47 eV on average (23% of those formation energies) and up to 1.0. A state with fewer than two unpaired electrons had our DFT code's light search for lower electronic states, and its standard one lowered none of 180 such states. In 139 defects, VASP's r²SCAN levels on the same structures differed by 0.02 eV on average (0.8% of the first layer's HSE06 gap).", "notes": ["None of the other charges that were tried gave HSE06 a deep level in that range. This cell can't show a shallow level.", "In HSE06 the valence band of amorphous HfO₂ reaches into the gap of amorphous InGa₃Zn₂O₈, to 0.09 eV, so a level or a Fermi level under that lies in that band."], "conventions": "Edges, levels and orbitals count from each functional's own valence edge of amorphous InGa₃Zn₂O₈, where that layer comes nearest to the defect. A formation energy has the Fermi level there, and exchanges atoms with hcp Hf and α-Ga. A solid element has its r²SCAN structure, a dense k-mesh, and no spin unless it's Cr, Mn, Fe, Co or Ni. A hybrid's energy for a metal is a doubtful zero, as the program often warned there of an unstable state, and its search lowered Co and Ni by 0.1 to 0.3 eV an atom. Atoms keep their numbers in the clean stack. The near atoms' places count from the defect's centre, with z across the layers. Each is at its periodic image nearest that, so a bond may cross the cell's edge. An IAO charge is an atom's charge in our DFT code's intrinsic atomic orbitals.", "the_site_in_the_clean_stack_in_HSE06": {"atoms": [{"atom": "Ga31", "bonds_angstrom": ["O 1.819", "O 1.852", "O 1.877", "O 1.899"], "bond_angles_degrees": [87.9, 105.3, 109.9, 112.6, 117.7, 122.5], "iao_charge": 1.08}]}, "band_edges_eV": {"HSE06": {"amorphous InGa₃Zn₂O₈": {"valence": 0.0, "conduction": 2.86}, "amorphous HfO₂": {"valence": 0.09, "conduction": 5.64}}, "HISS": {"amorphous InGa₃Zn₂O₈": {"valence": 0.0, "conduction": 3.81}, "amorphous HfO₂": {"valence": 0.16, "conduction": 6.51}}, "TASK": {"amorphous InGa₃Zn₂O₈": {"valence": 0.0, "conduction": 2.71}, "amorphous HfO₂": {"valence": -0.07, "conduction": 5.25}}, "r²SCAN": {"amorphous InGa₃Zn₂O₈": {"valence": 0.0, "conduction": 1.71}, "amorphous HfO₂": {"valence": -0.05, "conduction": 4.39}}}, "lowest held charges as the Fermi level rises through the gap of amorphous InGa₃Zn₂O₈": {"HSE06": ["+1"], "HISS": ["+1"], "TASK": ["+1"], "r²SCAN": ["+1"]}, "charge_states": [{"charge": "+1", "formation_energy_eV": {"HSE06": -6.63, "HISS": -7.43, "r²SCAN": -5.82}, "in_HSE06": {"net_spin_moment_mu_B": 0, "atoms": [{"atom": "Hf261", "bonds_angstrom": {"O207": 1.981, "O233": 2.043, "O75": 2.048, "O62": 2.118, "O234": 2.197, "O61": 2.348, "O238": 2.732}, "iao_charge": 1.58}, {"atom": "Ga27", "bonds_angstrom": {"O61": 1.883, "O81": 1.901, "O240": 1.93, "O181": 1.944, "O234": 2.271}, "iao_charge": 1.04, "iao_charge_in_the_clean_stack": 1.04}, {"atom": "O75", "bonds_angstrom": {"Ga6": 1.977, "In32": 2.014, "Hf261": 2.048}, "bond_angles_degrees": [98.9, 110.2, 127.0], "iao_charge": -0.76, "iao_charge_in_the_clean_stack": -0.74}, {"atom": "In39", "bonds_angstrom": {"O102": 2.06, "O225": 2.07, "O70": 2.155, "O125": 2.195, "O181": 2.274}, "iao_charge": 1.18, "iao_charge_in_the_clean_stack": 1.18}, {"atom": "O61", "bonds_angstrom": {"Ga27": 1.883, "Hf150": 2.015, "Hf261": 2.348}, "bond_angles_degrees": [91.8, 125.9, 139.5], "iao_charge": -0.79, "iao_charge_in_the_clean_stack": -0.79}, {"atom": "Zn54", "bonds_angstrom": {"O245": 1.877, "O81": 1.987, "O103": 2.039, "O96": 2.065}, "bond_angles_degrees": [81.6, 88.3, 105.3, 110.9, 121.3, 144.5], "iao_charge": 1.48, "iao_charge_in_the_clean_stack": 1.51}, {"atom": "O234", "bonds_angstrom": {"Ga35": 1.865, "Ga6": 2.037, "Hf261": 2.197, "Ga27": 2.271}, "bond_angles_degrees": [86.3, 89.0, 92.5, 93.4, 130.1, 140.7], "iao_charge": -0.79, "iao_charge_in_the_clean_stack": -0.96}], "new_bonds_angstrom": {"Ga27–O234": 2.27, "Zn54–O96": 2.07, "O61–Hf261": 2.35, "O62–Hf261": 2.12, "O75–Hf261": 2.05, "O207–Hf261": 1.98, "O233–Hf261": 2.04, "O234–Hf261": 2.2, "O238–Hf261": 2.73}, "broken_bonds_angstrom": {"Ga27–O75": 2.34, "In39–O61": 3.22, "Zn54–O234": 3.22}, "largest_move_of_a_host_atom_angstrom": {"within 5 Å": 1.06, "beyond": 0.99}, "included_correction_for_periodic_images_eV": 0.08, "near_atoms_angstrom": {"Hf261": [0.0, 0.0, 0.0], "O207": [0.17, 0.46, -1.92], "O233": [-1.16, -1.68, -0.06], "O75": [-1.46, 0.61, 1.3], "O62": [1.69, -1.27, 0.12], "O234": [0.89, 0.65, 1.9], "O61": [-0.45, 2.29, -0.24], "O238": [2.41, 1.27, -0.17], "Ga35": [2.62, 0.18, 1.38], "O203": [-0.22, -1.82, 2.35], "Ga27": [-0.25, 2.59, 1.61], "Ga6": [-0.68, -0.07, 2.98], "Hf149": [2.16, 1.07, -2.26], "O192": [-3.3, -0.35, -1.19], "Ga10": [-1.38, -2.94, 1.44], "O111": [-1.6, -1.59, -2.83], "In32": [-3.42, 0.17, 1.22], "Hf150": [-0.44, 3.33, -1.97], "O240": [-0.73, 2.04, 3.4], "O81": [1.4, 3.51, 1.49], "O103": [3.74, 1.34, 2.4], "O181": [-1.34, 4.2, 1.68], "O70": [-3.78, 2.26, 1.87], "In39": [-3.21, 3.79, 0.46], "Zn54": [2.78, 3.08, 2.86], "O225": [-2.04, 4.55, -1.06], "O125": [-4.61, 2.59, -0.74], "O96": [4.2, 3.85, 1.58], "O245": [1.92, 3.32, 4.51], "O102": [-4.05, 5.06, 1.85]}}, "change of HSE06's formation energy in a cell of twice the area, eV": -0.01, "higher_forms_without_the_electronic_search": {"r²SCAN": [{"eV_higher": 0.14, "net_spin_moment_mu_B": 0, "new_bonds_angstrom": {"In39–O204": 2.36, "O61–Hf261": 2.34, "O62–Hf261": 2.13, "O75–Hf261": 2.04, "O207–Hf261": 1.96, "O233–Hf261": 2.07, "O234–Hf261": 2.4, "O238–Hf261": 2.52}, "broken_bonds_angstrom": {"In39–O61": 3.46}}, {"eV_higher": 0.2, "net_spin_moment_mu_B": 0, "new_bonds_angstrom": {"Ga27–O234": 2.16, "Ga36–O102": 2.21, "Zn54–O96": 2.01, "O61–Hf151": 2.18, "O62–Hf261": 2.03, "O75–Hf261": 2.05, "O106–Hf162": 2.35, "Hf150–O207": 2.5, "O203–Hf261": 2.52, "O207–Hf261": 1.98, "O233–Hf261": 2.03, "O234–Hf261": 2.16}, "broken_bonds_angstrom": {"Ga27–O61": 3.61, "Ga40–O123": 2.65, "Zn54–O234": 3.3, "Hf151–O207": 3.24}}, {"eV_higher": 0.24, "net_spin_moment_mu_B": 0, "new_bonds_angstrom": {"In32–O233": 2.24, "O62–Hf261": 1.99, "O75–Hf261": 2.02, "O111–Hf261": 2.19, "Hf150–O207": 2.37, "O207–Hf261": 1.98, "O233–Hf261": 2.08}}, {"eV_higher": 0.28, "net_spin_moment_mu_B": 0, "new_bonds_angstrom": {"O62–Hf261": 2.05, "O75–Hf261": 2.03, "O203–Hf261": 2.54, "O207–Hf261": 1.96, "O233–Hf261": 1.98, "O234–Hf261": 2.36, "O238–Hf261": 2.72}, "broken_bonds_angstrom": {"Ga40–O123": 2.57}}, {"eV_higher": 0.68, "net_spin_moment_mu_B": 0, "new_bonds_angstrom": {"In39–O204": 2.4, "Zn54–O96": 2.07, "O61–Hf261": 2.15, "O62–Hf261": 2.3, "O75–Hf151": 2.21, "O75–Hf261": 2.03, "Hf150–O207": 2.48, "O207–Hf261": 1.95, "O233–Hf261": 2.19, "O234–Hf261": 2.16}, "broken_bonds_angstrom": {"Ga6–O75": 4.2, "Ga6–O240": 2.45, "Ga27–O75": 3.63, "In39–O61": 3.55, "In39–O181": 2.7, "Zn54–O234": 3.6}}]}}], "to_add_to_HSE06's_formation_energies_eV": {"with Hf from amorphous HfO₂ that is in equilibrium with the element O": 10.39}, "charges_tried_and_not_held": {"HSE06": {"0": "an electron lay in the stack's own empty states, wholly or in part"}, "r²SCAN": {"0": "an electron lay in the stack's own empty states, wholly or in part"}}, "agreement_of_the_functionals": {"formation_energies_of_one_sign": "1 of 1"}, "run_times": ["r²SCAN relaxation in our DFT code (260 atoms): 227 s on 16 vCPUs (AMD EPYC).", "search of the defect's forms with the learned potential PET-MAD, 2 runs (260 atoms): 286 to 608 s each on 16 vCPUs (AMD EPYC, Intel Xeon).", "r²SCAN single point with a search for lower states in our DFT code (260 atoms): 201 s on 32 vCPUs (AMD EPYC).", "r²SCAN rough single points on the proposed forms in our DFT code, 7 runs (260 atoms): 46 to 274 s each on 16 vCPUs (AMD EPYC, AMD EPYC 9755).", "r²SCAN relaxation in our DFT code, 13 runs (260 atoms): 14 to 29 s each on one H100.", "relaxations with a learned potential, and not DFT, 2 runs (260 atoms): 10 to 16 s each on one shared H100.", "r²SCAN single point with a search for lower states in our DFT code (260 atoms): 18 s on one H100.", "HSE06 relaxation in our DFT code (260 atoms): 405 s on 32 vCPUs (AMD EPYC).", "HSE06 single point with a search for lower states in our DFT code (260 atoms): 1,134 s on 32 vCPUs (AMD EPYC).", "HSE06 relaxation in our DFT code, 3 runs (260 to 520 atoms): 27 to 68 s each on one H100.", "HSE06 single point with a search for lower states in our DFT code (260 atoms): 64 s on one H100.", "HISS single point with a search for lower states in our DFT code (260 atoms): 80 s on one H100.", "HISS single point with a search for lower states in our DFT code (260 atoms): 1,857 s on 32 vCPUs (Intel Xeon).", "TASK single point with a search for lower states in our DFT code (260 atoms): 19 s on one H100.", "TASK single point with a search for lower states in our DFT code (260 atoms): 219 s on 32 vCPUs (AMD EPYC).", "HSE06 relaxation in our DFT code (520 atoms): 54 s on one H200."]}